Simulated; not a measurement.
{"film": "amorphous In–Ga oxide (In:Ga = 1:2)", "defect": "one added H", "method": "Plane-wave PAW DFT in VASP 6.6.1, with the potentials In_d, Ga_d_GW, Zn, O and H, at 450 eV, in a periodic amorphous cell of about 72 metal atoms, made self-consistent at the one k-point (¼, ¼, ¼). Each run begins with a rough one in PBEsol, which in a charged cell gives a BRMIX warning, as it starts from neutral atoms. Every run is a single point at a structure that r²SCAN relaxed in our DFT code, in a cell that a learned potential had quenched. A defect's structure is a minimum from a search about one site. It needn't be the lowest there, nor its charge the stable one. The cell has one defect for about 100 O, and a uniform background cancels any charge. Its O are matched to the perfect film's by the least movement, which also names any vacant site, and a distance from the defect is from the nearest of that site and its H. r²SCAN and LAK are meta-GGAs, and HSE06 is a screened hybrid. A quadrupole coupling, as NMR sees it, is C_Q = eQV_zz/h, where V_zz is the largest principal value in size of the electric field gradient at the nucleus, with the atoms at rest and no spin. η is that tensor's asymmetry, from 0 to 1, and near 1 the sign of C_Q means little. Q is 2.85783 for ²H, −25.58 for ¹⁷O, 772 for ¹¹⁵In, 107 for ⁷¹Ga and 122 for ⁶⁷Zn, in mb (Pyykkö, Mol. Phys. 116, 1328, 2018), the last good to 8%. The cores are frozen, so their polarisation is left out. The atoms described are any H, any hydroxyl's O, the nearest metal to any H on metal and, where electrons are trapped, the nearby metal or pair of metals whose spheres gain most s electrons in r²SCAN. Beside an H, those must also match the metals that hold the electrons in our DFT code. If that leaves no O or no metal, the most changed one is added, which is that within 4 Å whose 1s level the defect moves most, up or down. In, Ga and Zn count as bonded to O within 2.65, 2.35 and 2.5 Å, and to H within 2.45, 2.2 and 2.25, and H to O within 1.3.", "film's_making": "The film is modelled by 8 cubic, periodic and stoichiometric cells of 180 atoms, with no surface and no hydrogen of their own. A learned potential cooled each from a melt, at 10 K/ps from 1,900 to 700 K, at no pressure. r²SCAN relaxed the cells to zero pressure, though a cube keeps a shear stress of about 1 GPa, and aged them: it put a vacancy (neutral, and +2) or a proton at each O, or a hydride beside each metal atom, relaxed, undid that and relaxed again, and kept any form that was over 0.04 eV lower with no O–O or metal–metal bond. A wider search can still find lower ones. A sputtered or ALD film isn't made so, and its structure may differ.", "known_errors": "Against PySCF's r²SCAN with all electrons in 11 small molecules, the gradients at In, Ga and Zn were on average 10 to 12% too small with the usual potentials, and 2 to 4% with semicore ones, which free the next s and p shells. With either they were about 4% too small at O, and 3% too large at H. In four cells of amorphous InGaZnO₄, semicore potentials raised In's by 10%, Ga's by 9% and Zn's by 4%. No value here is corrected for that. In five defects' cells with the usual potentials, a cutoff of 600 eV or four k-points moved an element's in r²SCAN by under 1% on average. No larger cell was tried, and no second code has repeated a film.", "lab_check": "Against seven measured couplings of Zn, Ga and O in crystalline oxides and hydroxides, r²SCAN's median miss was 20%, which misses our bar of 15%, LAK's 20% and HSE06's 18%. r²SCAN's were 20 to 26% too small at three Ga, 43% at the one Zn, and up to 17% too large at three O. With semicore potentials, which we tried afterwards, its median miss was 18%. We found none at In or H, or in a film.", "series": "Quadrupole couplings: added H atoms in amorphous In–Ga oxide (In:Ga = 1:2)", "cell": {"name": "cell 6, site 160", "atoms_with_no_defect": "In24 Ga48 O108", "side_Å": 13.07, "film's_density_g/cm³": 5.82}, "charge": "−1", "hydrogen_is": "a hydroxyl", "atoms_within_4_Å_of_the_defect_or_described_below,_by_their_numbers_in_this_cell,_xyz_in_Å": "H 180: 0.00 0.00 0.00; O 164: 0.56 0.15 0.78; O 171: -1.31 -0.60 -1.32; Ga 47: 2.25 0.87 0.69; O 136: -2.07 -0.35 1.54; In 21: -0.58 0.86 2.51; Ga 42: -2.77 0.18 -0.18; O 104: 0.61 -2.74 -1.08; Ga 48: -1.21 -2.44 -1.34; In 2: -0.39 0.55 -2.98; O 93: -2.29 1.87 -0.80; O 141: 0.69 2.19 -2.08; O 160: 2.98 0.48 -0.99; O 77: -0.84 2.74 1.40; In 23: 2.24 -1.61 -2.04; O 132: 1.61 -0.07 -3.29; O 74: 2.32 2.71 0.89; O 127: 3.09 -0.05 2.02; Ga 65: 1.69 -3.26 0.42; O 79: -2.13 -3.03 0.22; O 179: 1.33 -2.70 2.18; O 110: 3.07 -2.25 -0.21; O 101: 0.74 -0.48 3.72; Ga 64: 2.52 1.79 -2.29; Ga 44: -2.93 -1.96 1.57; Ga 45: -1.54 3.64 -0.02", "about_this_form": ["A wider search in r²SCAN has since found a lower form at this site and charge.", "Its H is bonded as at charge +1, and metals nearby trap the two further electrons. Except in Ga-rich films with no In, such forms nearly always lie over their site's form at +1 in HSE06, even with the Fermi level at the conduction edge."], "nuclei": [{"nucleus": "²H of atom 180", "is": "a hydroxyl's H", "neighbours_(and_how_many_O_each_metal_has)": "nearest O at 0.974 and 1.96 Å; its O has Ga at 1.83 Å (4 O), In at 2.19 Å (6 O)", "C_Q_MHz": {"r²SCAN": 0.262, "LAK": 0.261, "HSE06": 0.263}, "η": {"r²SCAN": 0.09, "LAK": 0.09, "HSE06": 0.09}}, {"nucleus": "¹⁷O of atom 164", "is": "a hydroxyl's O", "neighbours_(and_how_many_O_each_metal_has)": "Ga at 1.83 Å (4 O), In at 2.19 Å (6 O); H at 0.974 Å", "from_the_defect_Å": 0.97, "in_the_perfect_film": "Ga at 1.80 Å (4 O), Ga at 1.84 Å (4 O), In at 2.21 Å (6 O)", "moved_from_there_Å": 0.27, "in_the_perfect_film_in_r²SCAN": {"C_Q_MHz": -4.93, "η": 0.98}, "C_Q_MHz": {"r²SCAN": -6.72, "LAK": -6.81, "HSE06": -6.79}, "η": {"r²SCAN": 0.92, "LAK": 0.82, "HSE06": 0.94}}, {"nucleus": "⁷¹Ga of atom 42", "is": "a metal with a share of the trapped electrons", "neighbours": "O at 1.86, 1.93 and 2.01 Å; nearest metal Ga at 2.59 Å", "from_the_defect_Å": 2.78, "in_the_perfect_film": "O at 1.82, 1.84, 1.85 and 1.87 Å; nearest metal In at 2.85 Å", "moved_from_there_Å": 1.53, "s_electrons_gained_in_r²SCAN": 0.15, "in_the_perfect_film_in_r²SCAN": {"C_Q_MHz": -19.1, "η": 0.44}, "C_Q_MHz": {"r²SCAN": 24.6, "LAK": 25.8, "HSE06": 25.7}, "η": {"r²SCAN": 0.9, "LAK": 0.96, "HSE06": 0.93}}], "other_atoms_within_4_Å": {"columns": "the atom (and its neighbours), its distance from the defect in Å, C_Q in MHz in the perfect film in r²SCAN, the same here in r²SCAN, LAK and HSE06, and η here in r²SCAN", "rows": ["O 171 (InGa2) 1.95 4.66 4.82 4.52 5.02 0.45", "Ga 47 (4 O) 2.51 9.4 -8.1 -8.2 -8.4 0.96", "O 136 (InGa2) 2.60 6.51 6.58 6.20 6.74 0.31", "In 21 (6 O) 2.71 109 -112 -110 -118 0.81", "O 104 (InGa2) 3.00 5.15 5.26 4.90 5.48 0.44", "Ga 48 (4 O) 3.03 12.8 13.6 13.7 14.2 0.81", "In 2 (6 O) 3.06 127 111 108 114 0.93", "O 93 (Ga3) 3.06 5.69 5.48 5.20 5.66 0.37", "O 141 (InGa2) 3.10 4.28 4.47 4.19 4.62 0.69", "O 160 (InGa3) 3.17 2.85 2.63 2.56 2.68 0.48", "O 77 (InGa2) 3.19 4.60 4.63 4.23 4.87 0.66", "In 23 (6 O) 3.43 287 289 288 303 0.57", "O 132 (In2Ga2, was In2Ga) 3.67 -3.71 -3.46 -3.34 -3.54 0.55", "O 74 (Ga3) 3.68 5.89 5.98 5.61 6.18 0.26", "O 127 (InGa2) 3.69 5.50 5.37 5.01 5.59 0.57", "Ga 65 (4 O) 3.70 23.7 -23.9 -24.0 -24.9 0.98", "O 79 (Ga3) 3.71 5.94 5.81 5.37 6.08 0.19", "O 179 (InGa2) 3.72 5.60 5.62 5.26 5.81 0.20", "O 110 (In2Ga) 3.81 5.21 5.32 4.99 5.53 0.12", "O 101 (InGa2) 3.82 5.47 5.26 4.94 5.45 0.30", "Ga 64 (5 O, was 4 O) 3.85 15.4 -14.5 -14.7 -14.9 0.99", "Ga 44 (4 O) 3.86 20.5 23.6 23.4 24.1 0.53", "Ga 45 (5 O) 3.96 -30.6 -32.8 -33.0 -34.1 0.19"]}, "run_times": ["r²SCAN ground state, with core levels and field gradients, in VASP, 2 runs (180 to 181 atoms): 534 to 742 s each on 16 vCPUs (Intel Xeon).", "LAK ground state, with core levels and field gradients, in VASP (181 atoms): 608 s on 16 vCPUs (Intel Xeon).", "HSE06 ground state, with core levels and field gradients, in VASP (181 atoms): 3,500 s on 16 vCPUs (AMD EPYC)."]}